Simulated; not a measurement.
{"formula": "LiNb13O33", "space_group": "C2/m", "property": "elastic stiffness", "method": {"name": "r²SCAN, from the stresses under small strains with the atoms relaxed, at 0 K", "program": "dft", "known_error": "In our tests of r²SCAN on semiconductors and insulators without moments, the bulk modulus was typically 6% from the measured one (167 crystals), and the shear modulus 4%, mostly too high (57)."}, "notes": ["The remaining notes are on the crystal's structure and ground state.", "The gap in r²SCAN is typically 20 to 30% too narrow, by our tests."], "caution": "Some of these results are doubtful; see the notes after them.", "values": {"bulk_modulus_GPa": null, "shear_modulus_GPa": null, "young_modulus_GPa": null, "poisson_ratio": null, "elastically_stable": null, "elastic_constants_GPa": null, "density_g_per_cm3": 4.37}, "structure": {"cell": {"a": 22.475, "b": 3.811, "c": 15.458, "beta": 91.85}, "sites": [["Li", "2a", 0, 0, 0], ["Nb", "2d", 0, 0.5, 0.5], ["Nb", "4i", 0.2081, 0, 0.1255], ["Nb", "4i", 0.2754, 0, 0.363], ["Nb", "4i", 0.3448, 0, 0.5957], ["Nb", "4i", 0.3644, 0, 0.0314], ["Nb", "4i", 0.4137, 0, 0.8248], ["Nb", "4i", 0.4295, 0, 0.2714], ["O", "2c", 0, 0, 0.5], ["O", "4i", 0.0709, 0, 0.7467], ["O", "4i", 0.1093, 0, 0.1622], ["O", "4i", 0.152, 0, 0.9969], ["O", "4i", 0.1795, 0, 0.3998], ["O", "4i", 0.2326, 0, 0.2355], ["O", "4i", 0.2493, 0, 0.6375], ["O", "4i", 0.2779, 0, 0.0692], ["O", "4i", 0.3048, 0, 0.4738], ["O", "4i", 0.3188, 0, 0.8892], ["O", "4i", 0.3465, 0, 0.3055], ["O", "4i", 0.3717, 0, 0.7136], ["O", "4i", 0.4006, 0, 0.1341], ["O", "4i", 0.4179, 0, 0.5486], ["O", "4i", 0.4335, 0, 0.9564], ["O", "4i", 0.4652, 0, 0.3801], ["O", "4i", 0.4885, 0, 0.7907]], "relaxed_in": "r²SCAN", "starting_structure": "a calculated one from the Materials Project"}, "ground_state": {"method": "r²SCAN", "program": "dft", "energy_above_hull_meV_per_atom": 22, "magnetic_order": "none"}, "notes_on_the_results": {"notes": ["Two cells with opposite strains lie on average 0.08 meV per atom lower than they would if their stress were linear in the strain, so the stresses give no reliable elastic constants. That happens where the structure is a shallow saddle at 0 K, so that a small strain of either sign tips its atoms off their places.", "A linear fit to the stresses all the same gives, in GPa, C₁₁ = 265, C₁₂ = 110, C₁₃ = 109, C₂₂ = 314, C₂₃ = 89.2, C₃₃ = 278, C₄₄ = 45.5, C₅₅ = 71.6, C₆₆ = 17.7, C₁₅ = −36.0, C₂₅ = −9.8, C₃₅ = 22.3, C₄₆ = −8.8 (atoms relaxed under strains of about 1%, x along a and y in the plane of a and b). Hill's mean of those gives a bulk modulus of 163 GPa and a shear modulus of 51.3 GPa. These numbers may be far off, and don't count as results."]}, "run_times": {"this_property": ["r²SCAN relaxation in a fixed cell for the elastic constants, 6 runs (47 atoms, 40 k-points): from 54 s to 4.1 min (both of those: 9 steps) on 16 vCPUs, summing to 9.6 min.", "r²SCAN relaxation in a fixed cell for the elastic constants, 2 runs (47 atoms, 40 k-points): 6 s (9 steps) and 7 s (12 steps) on one H100 GPU.", "r²SCAN relaxation in a fixed cell for the elastic constants (47 atoms, 40 k-points, 1 step): 55 s on 4 vCPUs (Intel Xeon 6975P-C).", "Together these used 2.6 vCPU-hours and 13 s of an H100."]}}